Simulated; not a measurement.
{"formula": "Sn3Sb4", "space_group": "P-43m", "property": "Mössbauer parameters", "of": {"nucleus": "119Sn"}, "method": {"name": "r²SCAN+rVV10", "program": "dft", "known_error": "In our tests its isomer shifts missed 27 measured ones by 0.12 mm/s on average, and its splittings were typically a quarter off, and too large for tin(II)."}, "notes": ["The parameters are for atoms at rest. Velocities are for the γ ray of 23.87 keV. The splitting has the sign of eQVzz, for the excited level's tabulated quadrupole moment Q of −132 mb (Stone, IAEA, INDC(NDS)-0833, 2021).", "The isomer shift is against CaSnO₃ or SnO₂, from the density at the nucleus by a straight line that is fitted to the measured shifts of 27 sites. How well it ranks similar crystals hasn't been tested.", "Spin–orbit coupling is left out, which can move the gradients at and beside Sn and Sb. In our tests it moved some heavy elements' by next to nothing, and Bi's in Bi₂Se₃ by over half.", "The remaining notes are on the crystal's structure and ground state.", "The ground state's two gaps alone don't show whether spin–orbit coupling has inverted the bands."], "caution": "The crystal's structure or ground state is in some doubt; see the notes after the results.", "values": {"sites": {"Sn": {"isomer_shift_mm_per_s": 2.03, "quadrupole_splitting_mm_per_s": -0.1, "Vzz_1e21_V_per_m2": 1.24, "asymmetry": 0, "Vzz_axis": "along ⟨100⟩"}}}, "structure": {"cell": {"a": 6.211}, "sites": [["Sn", "3c", 0, 0.5, 0.5], ["Sb", "4e", 0.2126, 0.2126, 0.2126]], "relaxed_in": "r²SCAN+rVV10", "starting_structure": "a calculated one from the Alexandria database"}, "ground_state": {"method": "r²SCAN+rVV10", "program": "dft", "energy_above_hull_meV_per_atom": 49, "magnetic_order": "none"}, "notes_on_the_results": {"notes": ["By Löwdin's projections, Sn's valence shell holds 1.43 s and 2.48 p electrons, of which the p orbital along the axis of Vzz holds 0.84 electrons, and the two across it 0.82 each on average. These counts move charge from anions to cations, so they compare only between sites with like neighbours, and to about 0.03 electron. In our tests an imbalance of under 0.2 electron followed the gradient poorly. In a few test crystals an s electron was worth about +3.6 mm/s of shift, and a p electron −0.4.", "The remaining notes are on the crystal's structure and ground state.", "In r²SCAN+rVV10, a gap as narrow as this crystal's is often half the real one, or less."]}, "run_times": {"this_property": ["r²SCAN+rVV10 single point with electric field gradients (7 atoms, 256 k-points): 17 s on 4 vCPUs (Intel Xeon).", "r²SCAN+rVV10 single point (7 atoms, 256 k-points): 24 s on 4 vCPUs (Intel Xeon).", "Together these used 2.7 vCPU-minutes."]}}